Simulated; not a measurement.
{"formula": "Sr2InTiS5", "space_group": "Cmc2_1", "property": "magnetic ordering temperature, exchange couplings and magnons", "method": {"name": "r²SCAN fit to collinear orders' energies, with a classical Monte Carlo", "program": "The DFT code and UppASD 6.0.2", "known_error": "On insulators in our tests, it came within a quarter of the measured ordering temperature for 8 of 17, and was mostly too high."}, "notes": ["These values belong to the calculated collinear order, which may well not be the real one, and another order would have others.", "The couplings are from the energies of collinear orders, with the relaxed crystal held. 15 runs were made, in cells of up to 72 atoms. The k-meshes have 48 to 180 points.", "The Curie–Weiss temperature is much rougher than an ordering temperature, and can have the wrong sign where couplings compete.", "A coupling's neighbours are the number of such pairs that an atom of its first site has, on average.", "With the same couplings, quantum spins S would have mean-field and Curie–Weiss temperatures (S + 1)/S times as large as these classical ones.", "The remaining notes are on the crystal's structure and ground state.", "r²SCAN can choose the wrong magnetic order, or give one to a crystal that really has none."], "caution": "Some of these results are doubtful; see the notes after them.", "structure": {"cell": {"a": 3.955, "b": 17.092, "c": 12.392}, "sites": [["Sr", "4a", 0, 0.1154, 0], ["Sr", "4a", 0, 0.1392, 0.3812], ["In", "4a", 0, 0.4486, 0.2376], ["Ti", "4a", 0, 0.2192, 0.663], ["S", "4a", 0, 0.0578, 0.6225], ["S", "4a", 0, 0.2858, 0.0358], ["S", "4a", 0, 0.3076, 0.3033], ["S", "4a", 0, 0.3562, 0.683], ["S", "4a", 0, 0.4938, 0.9131]], "relaxed_in": "r²SCAN", "starting_structure": "a calculated one from the Alexandria database"}, "values": {"neel_temperature_K": 9.8, "mean_field_temperature_K": 50, "curie_weiss_temperature_K": 39, "model_keeps_the_order": true, "magnon_bandwidth_meV": 58, "fastest_magnon_speed_km_per_s": 3.0, "mean_spins_with_what_they_induce_μB": {"Ti": 1.0}, "chief_couplings": [{"pair": "Ti–Ti", "distance_Å": 3.96, "neighbours": 2, "spins": "parallel", "J_meV": 6.94}, {"pair": "Ti–Ti", "distance_Å": 6.59, "neighbours": 4, "spins": "opposed", "J_meV": -0.33}, {"pair": "Ti–Ti", "distance_Å": 7.91, "neighbours": 2, "spins": "parallel", "J_meV": -1.2}]}, "ground_state": {"method": "r²SCAN", "program": "dft", "energy_above_hull_meV_per_atom": 58, "magnetic_order": "antiferromagnetic"}, "notes_on_the_results": {"notes": ["They are fitted to E = −Σ J e·e over pairs of unit vectors, so a positive J favours parallel spins. There are 4 couplings, out to 8.8 Å, which take in those of longer bonds. Of the couplings, 1 is too small to tell from none, and taken as none. The fit misses the energies by 0.04 meV per spin, where those energies span 15 meV per spin.", "All of one atom's couplings add up to: Ti +12.8 meV. In such a sum each counts as positive where it favours this order. In the model, parallel spins lie 1.3 meV per spin above this order, with the structure held.", "In the model this order is stable against every small turn, so no spiral, canting or other order lies lower.", "In one direction its order has next to no stiffness, since its layers or chains are hardly coupled or since couplings cancel, and a lone layer or chain of such spins never quite orders. So the Monte Carlo's figure is only an estimate: the temperature at which the order spreads across the finite sample that was simulated, or across one of its layers. Whether and where the real crystal orders would depend on its anisotropy and on quantum fluctuations, which are left out.", "The magnons are from linear spin-wave theory without anisotropy. The long waves' speed in the slowest direction couldn't be settled.", "The remaining notes are on the crystal's structure and ground state.", "Without a U, the gap in r²SCAN of a compound with moments on an open d shell can be several times too narrow."]}, "run_times": {"this_property": ["r²SCAN single point, 6 runs (spin-polarised): from 2.3 min (18 atoms, 180 k-points) to 13 min (36 atoms, 84 k-points) on 4 vCPUs (Intel Xeon), summing to 41 min.", "r²SCAN single point, 9 runs (spin-polarised): from 93 s to 7.9 min (both of those: 36 atoms, 90 k-points) on 16 vCPUs (Intel Xeon), summing to 43 min.", "UppASD, classical Heisenberg Monte Carlo temperature scan with the model's ground state and spin waves, 2 runs (2 spins and 8 couplings per cell, supercells of some thousands of spins): 36 s to 1.7 min each on 16 vCPUs (AMD EPYC).", "Together these used 15 vCPU-hours."]}}